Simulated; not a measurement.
{"formula": "SrCa8Bi6", "space_group": "R-3", "property": "orbital make-up of the electronic states", "method": {"name": "r²SCAN+rVV10, with Löwdin's projections of the states", "program": "our DFT code", "known_error": "In our tests on 61 crystals, our DFT code and VASP agreed within 0.05 eV on a centre and 1 point on a share nine times in ten, but another choice of orbitals often changes a share by 10 to 60% of itself, and typically moves a centre by 0.1 eV, or by 0.3 for an early metal's d and 0.7 for a metal's p."}, "notes": ["Our DFT code projects the states on free atoms' orbitals, made orthogonal by Löwdin's method, and our own script averages over energy, so counts and shares are approximate.", "A shell's centre is the mean energy of the middle 80% of its filled states, over all its element's atoms, and its marks are the means around their 10% and 90% points. Its count includes its share of the bonds, so a formally empty shell has one too.", "Energies are from the valence-band top, and states are counted down to −17 eV. A shell may have gaps between its marks, so its centre is a mean and needn't be a level. Weight in a distant band can pull a mark far out, and the centre too.", "The shares of the highest filled and the lowest empty state are means over any states that are degenerate with them. Those within 0.3 eV can differ, since a flatter band nearby can outweigh that state.", "The rest of the states lies in shells that aren't named, such as most elements' outer s, or in no orbital, as between the atoms. Most metals' empty p shells aren't projected on, so their neighbours' counts and shares take in part of that weight.", "The empty d shells of Sr and Ca are projected on for the shares, and not for the counts.", "The d shells of Sr and Ca are wide enough to take in part of the neighbours' states, so their weight in the filled states can be too high.", "These states are calculated without spin–orbit coupling, which would split Bi 6p.", "The remaining notes are on the crystal's structure and ground state.", "Without spin–orbit coupling, the gap in r²SCAN+rVV10 of a compound of Pb, Bi or Po can be far wider than the real one, as it is in PbTe and Bi₂Te₃.", "With spin–orbit coupling a gap in r²SCAN+rVV10 is usually too narrow, so it needn't be nearer the real one than the gap without."], "values": {"filled_shells": {"Bi 6s": {"electrons_per_atom": 1.8, "centre_eV": -10.02, "lower_mark_eV": -10.2, "upper_mark_eV": -9.6}, "Bi 6p": {"electrons_per_atom": 5.0, "centre_eV": -1.44, "lower_mark_eV": -2.6, "upper_mark_eV": -0.6}}, "shares_within_0.3_eV_of_the_valence_band_top_percent": {"Bi 6p": 71, "Ca 3d": 23, "Bi 6s": 2, "Sr 4d": 1, "the rest": 3}, "shares_within_0.3_eV_of_the_conduction_band_bottom_percent": {"Ca 3d": 70, "Sr 4d": 12, "Bi 6p": 2, "Bi 6s": 1, "the rest": 16}, "shares_of_the_highest_filled_state_percent": {"Bi 6p": 74, "Ca 3d": 22, "Bi 6s": 3, "the rest": 1}, "shares_of_the_lowest_empty_state_percent": {"Ca 3d": 63, "Sr 4d": 18, "the rest": 18}}, "structure": {"cell": {"a": 8.983, "c": 23.158}, "sites": [["Sr", "3a", 0, 0, 0], ["Ca", "6c", 0, 0, 0.3331], ["Ca", "18f", 0.0012, 0.3319, 0.1153], ["Bi", "18f", 0.0009, 0.3382, 0.9248]], "relaxed_in": "r²SCAN+rVV10", "starting_structure": "a calculated one from the Open Quantum Materials Database"}, "ground_state": {"method": "r²SCAN+rVV10", "program": "our DFT code", "energy_above_hull_meV_per_atom": 22, "magnetic_order": "none"}, "run_times": {"this_property": ["Our DFT code, r²SCAN+rVV10 single point with density of states, 2 runs (15 atoms, 4×4×4 k-mesh, 8×8×8 k-mesh for the density of states): 50 to 53 s each on 16 vCPUs (AMD EPYC).", "Of these, the runs added for the analysis of the shells (methods run: r²SCAN+rVV10) used 14 vCPU-minutes.", "Of these, the runs added for the analysis of the band edges (methods run: r²SCAN+rVV10) used 13 vCPU-minutes.", "A calculation may also rest on runs that weren't added for it."]}}